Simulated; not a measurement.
{"formula": "CsMoO(P2O7)", "space_group": "P2_1/c", "property": "magnetic ground state among collinear orders", "method": {"name": "r²SCAN+U (U = 2.7 eV on Mo)", "program": "dft", "known_error": "On oxides and halides with a U in our tests, it told rightly whether a magnet has a net moment or is an antiferromagnet in 158 of 184, missed measured ordered moments by 0.3 μB on average, and gave an order to 10 of 11 that really have none. Its competing phases and elements may have used any of our builds. Put on one zero, their energies agreed within 0.13 meV per atom in nine of ten, but about one magnetic run in fifty ended in another state."}, "notes": ["The moments are spins alone, and a site's is that within a sphere whose radius is about 0.4 of its atom's shortest bond. That holds only a third to three quarters of a 4d or 5d ion's spin.", "A label such as O8 counts that element's sites, in the structure's order.", "The gap in r²SCAN+U may be too narrow, but a U on Mo or W can also open a gap in a crystal that is really a metal.", "A U can give moments to a compound with one d electron that really has none, as it does the metal SrVO₃, and VO₂, whose ions really pair."], "caution": "Some of these results are doubtful; see the notes after them.", "structure": {"cell": {"a": 5.16, "b": 11.869, "c": 12.99, "beta": 111.51}, "sites": [["Cs", "4e", 0.2193, 0.1557, 0.4497], ["Mo", "4e", 0.4507, 0.5492, 0.6895], ["P", "4e", 0.0418, 0.6719, 0.8069], ["P", "4e", 0.1388, 0.6006, 0.4165], ["O", "4e", 0.1296, 0.6975, 0.33], ["O", "4e", 0.1483, 0.6046, 0.91], ["O", "4e", 0.161, 0.0684, 0.1014], ["O", "4e", 0.1617, 0.6435, 0.7184], ["O", "4e", 0.279, 0.1783, 0.7486], ["O", "4e", 0.2876, 0.5065, 0.3817], ["O", "4e", 0.2894, 0.6444, 0.5322], ["O", "4e", 0.4453, 0.5278, 0.1944]], "relaxed_in": "r²SCAN+U (U = 2.7 eV on Mo)", "starting_structure": "a measured one from the Crystallography Open Database"}, "values": {"magnetic_order": "antiferromagnetic", "kind_of_order_is_decided_in_this_method": true, "net_moment_μB_per_formula_unit": 0.0, "site_moments_μB": {"Mo": [0.43, -0.43], "O8": [0.1, -0.1]}, "list_of_orders": [{"order": "the ground state's order (spins opposed in all of the Mo–Mo pairs at 5.16 Å, none at 5.26 Å and all at 6.11 Å)", "energy_meV_per_magnetic_atom": -1.7}, {"order": "spins opposed in all of the Mo–Mo pairs at 5.16 Å, none at 5.26 Å and half at 6.11 Å", "energy_meV_per_magnetic_atom": -1.7}, {"order": "spins opposed in all of the Mo–Mo pairs at 5.16 Å, none at 5.26 Å and none at 6.11 Å", "energy_meV_per_magnetic_atom": -1.7}, {"order": "spins opposed in all of the Mo–Mo pairs at 5.16 Å, all at 5.26 Å and all at 6.11 Å", "energy_meV_per_magnetic_atom": -1.5}, {"order": "parallel spins", "energy_meV_per_magnetic_atom": 0}]}, "ground_state": {"method": "r²SCAN+U", "program": "dft", "energy_above_hull_meV_per_atom": 0}, "notes_on_the_results": {"notes": ["By their coarse meshes of k-points, the list's energies can be several meV off.", "Spins are opposed in all of the Mo–Mo pairs at 5.16 Å and in none at 5.26 Å. The spins form (102) layers 1.1 to 2.1 Å apart, two up and two down.", "This is the lowest state found from 14 collinear starts. The list's distances and energies, per Mo, are from rougher runs with fewer k-points, on the structure relaxed from parallel spins. With the full k-points, and relaxed only where that promised a gain, this state lies 1.7 meV per Mo below parallel spins. Relaxing this order promised next to no gain, so its structure is the one to which the parallel start relaxed. The list leaves out further states, from −1.5 up.", "The electrons with a U may settle in several states, and this is the lowest that a search found in this cell."]}}